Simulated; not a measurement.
{"material": "amorphous Si₅₁La₃₄B₁₅ oxide", "nominal_atomic_percent": {"B": 5.44, "La": 12.34, "O": 63.7, "Si": 18.51}, "how_its_cells_were_made": "The learned potential PET-MAD-S 1.6 cooled 6 melts of about 101 atoms (starting temperature 4100 to 4500 K) at 110 to 120 K/ps, with its pressure corrected to DFT's, to 45% of their starting temperature, and then to 300 K in a few ps. VASP, in r²SCAN+rVV10 without spin, then relaxed each glass's atoms and volume at 0 K. Springs kept the hot anions from pairing. So fast a quench leaves more disorder than a real glass has, and the composition may really crystallise or unmix.", "cell": "Number 4 of 6. One cell's values scatter about the glass's.", "atoms_in_the_cell": {"B": 5, "La": 13, "O": 65, "Si": 19}, "structure": {"method": "A learned potential's quench, last relaxed in r²SCAN+rVV10 by our DFT code.", "cubic_cell_side_angstrom": 11.163, "positions_angstrom": {"B": [[4.81, 3.51, 9.35], [5.93, 1.59, 1.87], [7.22, 4.26, 10.37], [0.47, 4.09, 1.49], [9.91, 10.92, 10.29]], "La": [[1.25, 8.55, 5.45], [7.94, 1.5, 8.79], [9.2, 8.47, 8.8], [1.58, 0.42, 9.21], [2.4, 6.58, 2.07], [7.52, 10.74, 3.47], [10.7, 1.86, 3.96], [5.28, 6.68, 9.8], [3.06, 2.98, 6.59], [6.02, 9.29, 6.84], [8.43, 3.65, 1.8], [7.6, 5.55, 7.11], [2.87, 1.99, 2.1]], "O": [[3.13, 6.17, 9.47], [5.92, 4.19, 2.61], [3.01, 5.65, 6.73], [0.97, 3.2, 2.44], [5.01, 9.23, 11.14], [2.63, 9.38, 9.92], [1.38, 0.35, 3.16], [4.46, 3.94, 8.14], [6.0, 9.34, 2.44], [4.41, 5.41, 4.51], [9.67, 8.13, 0.26], [10.13, 3.46, 8.06], [6.6, 6.62, 3.56], [9.96, 1.46, 1.75], [8.77, 5.86, 1.41], [2.22, 10.02, 7.42], [5.61, 10.94, 5.12], [10.97, 9.96, 10.29], [4.48, 4.15, 10.51], [5.21, 1.08, 2.98], [1.31, 1.38, 0.33], [7.19, 1.3, 1.69], [8.94, 6.58, 4.76], [5.55, 2.28, 9.46], [8.02, 2.05, 4.27], [3.95, 0.35, 10.41], [3.6, 4.38, 1.67], [0.67, 5.38, 1.48], [7.68, 2.94, 6.87], [8.68, 10.57, 10.01], [10.54, 9.4, 6.95], [6.91, 4.94, 9.24], [1.29, 2.35, 8.2], [4.68, 7.09, 1.23], [10.81, 3.48, 0.48], [7.48, 8.74, 4.97], [0.06, 9.89, 1.65], [4.32, 8.4, 8.26], [10.34, 0.92, 7.33], [8.56, 8.2, 2.66], [0.45, 6.51, 4.41], [8.1, 3.25, 10.49], [1.89, 8.84, 3.23], [3.33, 1.51, 4.69], [2.8, 10.33, 1.24], [6.93, 4.46, 4.94], [6.54, 4.66, 0.39], [5.57, 2.37, 5.37], [10.27, 1.11, 10.3], [1.73, 7.63, 7.91], [9.75, 10.97, 4.91], [9.64, 6.11, 8.52], [9.94, 4.3, 3.76], [7.22, 7.72, 8.28], [3.64, 1.17, 8.01], [6.0, 11.1, 8.59], [3.48, 7.84, 5.38], [5.14, 2.36, 1.04], [10.27, 5.19, 6.24], [7.1, 7.8, 0.5], [0.54, 2.76, 5.86], [8.24, 10.58, 7.2], [5.57, 6.58, 6.53], [0.99, 5.11, 8.18], [1.23, 7.89, 0.43]], "Si": [[9.68, 10.7, 6.5], [8.53, 7.39, 1.21], [1.53, 10.13, 2.36], [5.9, 5.18, 3.86], [5.05, 4.05, 0.99], [4.15, 6.45, 5.8], [2.27, 6.09, 8.16], [11.15, 8.83, 0.42], [4.87, 1.09, 4.6], [10.59, 5.03, 7.83], [4.81, 0.88, 9.06], [11.12, 2.38, 7.3], [5.69, 8.36, 1.24], [3.63, 10.03, 11.05], [2.79, 8.84, 8.34], [7.88, 7.53, 4.01], [7.15, 2.85, 5.35], [10.93, 1.84, 0.52], [10.3, 5.6, 4.64]]}}, "density": {"method": "The volume that VASP's r²SCAN+rVV10 gave after the learned potential's quench.", "known_error": "It was 4% from the measured density (root mean square) in 45 oxide glasses and dense films.", "g_per_cm3": 4.1}, "thermal_conductivity": {"method": "Calculated by the harmonic theory of Allen and Feldman, in r²SCAN+rVV10 without spin, by our plane-wave PAW DFT code. That relaxed the cell's atoms again at its volume, to 0.003 eV/Å, and found its force constants by perturbation theory, at 500 eV and Γ. They were interpolated to 4×4×4 wavevectors, with the long-ranged forces of the Born charges. A mode's diffusivity sums its couplings to the others by the heat flux, and we gave that sum's delta function a Gaussian's standard deviation of 1.3 meV, which is four spacings of the lower half of the modes. The modes have Bose–Einstein statistics, and the structure is frozen at every temperature. Anharmonicity, the long free paths of sound waves, any electrons' heat and a film's interfaces are left out.", "known_error": "It usually reads low, and it failed its check on films. For about 55 bulk oxide glasses at room temperature, it gave a median 0.8 of the measured value, and 0.65 to 1.1 for eight in ten. About a quarter of those were measured as diffusivities, which we multiplied by our own heat capacities. For 19 oxide and nitride films the median was 0.8 too, but that range was 0.5 to 1.6, and it predicted the changes between one laboratory's films no better than assuming none. In–Zn and In–Ga–Zn oxides read 0.45 to 0.75, and no oxide of Hf or Zr could be checked. Other temperatures are nearly unchecked, and the cold values can be much lower still, as Si₃N₄'s was at 100 K.", "at_300_k_w_per_m_k": 0.611, "along_x_y_and_z_at_300_k_w_per_m_k": [0.631, 0.657, 0.544], "by_temperature_w_per_m_k": {"100 K": 0.338, "150 K": 0.446, "200 K": 0.52, "250 K": 0.572, "300 K": 0.611, "400 K": 0.664, "500 K": 0.696, "600 K": 0.718}}, "dielectric_response": {"method": "Perturbation theory in r²SCAN+rVV10 by our DFT code, on a shifted 2×2×2 mesh, with the ions' part from the harmonic modes at Γ. One soft mode can dominate that part in a cell.", "known_error": "These weren't themselves checked against measurements. In 356 oxide cells both constants were a median 2% above those of a method in VASP, whose static constant erred by about 25% against measured oxides. That one was 1.6 to 1.8 times too high for five of nine films with much La or Zr, and only 0.4 to 0.6 of the four highest measured constants, those of Nb₂O₅, SrTa₂O₆, LaLuO₃ and a bismuth borate.", "electronic_dielectric_constant": 3.03, "static_dielectric_constant": 10.6, "mean_born_charges_e": {"B": 2.16, "La": 4.01, "O": -1.92, "Si": 3.26}}, "run_times": ["r²SCAN+rVV10 relaxation, perturbation theory with a field and Allen–Feldman sums in our DFT code (102 atoms): 533 s on 16 vCPUs (AMD EPYC)."]}